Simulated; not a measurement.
{"material": "amorphous Si₅₄Ca₂₇La₁₉ oxide", "nominal_atomic_percent": {"Ca": 10.25, "La": 7.21, "O": 62.05, "Si": 20.49}, "how_its_cells_were_made": "The learned potential PET-MAD-S 1.6 cooled 6 melts of about 101 atoms (starting temperature 3600 to 4200 K) at 80 to 93 K/ps, with its pressure corrected to DFT's, to 45% of their starting temperature, and then to 300 K in a few ps. VASP, in r²SCAN+rVV10 without spin, then relaxed each glass's atoms and volume at 0 K. Springs kept the hot anions from pairing. So fast a quench leaves more disorder than a real glass has, and the composition may really crystallise or unmix.", "cell": "Number 4 of 6. One cell's values scatter about the glass's.", "atoms_in_the_cell": {"Ca": 10, "La": 8, "O": 64, "Si": 21}, "structure": {"method": "A learned potential's quench, last relaxed in r²SCAN+rVV10 by our DFT code.", "cubic_cell_side_angstrom": 11.319, "positions_angstrom": {"Ca": [[8.42, 11.22, 9.01], [4.8, 2.11, 10.6], [2.32, 10.46, 11.19], [0.3, 5.76, 1.51], [9.62, 8.44, 6.69], [5.72, 7.14, 5.83], [10.13, 7.49, 10.11], [1.85, 1.88, 1.52], [8.94, 1.84, 6.39], [8.26, 7.51, 3.49]], "La": [[6.17, 3.37, 2.71], [4.16, 1.84, 5.91], [4.78, 7.15, 1.92], [1.25, 2.11, 9.42], [3.92, 4.95, 8.0], [0.38, 0.1, 4.52], [7.3, 10.58, 0.95], [1.54, 7.59, 5.58]], "O": [[1.8, 5.65, 6.97], [10.42, 1.64, 1.86], [4.69, 1.55, 3.63], [1.61, 2.12, 3.8], [6.95, 8.01, 1.26], [9.97, 6.52, 7.88], [4.71, 5.17, 3.21], [7.63, 2.13, 8.25], [10.33, 9.56, 8.74], [7.73, 6.32, 10.53], [7.9, 8.99, 10.38], [1.15, 7.34, 3.24], [0.84, 7.44, 11.06], [7.05, 3.02, 5.24], [0.13, 9.79, 3.04], [5.88, 8.19, 3.84], [4.24, 9.44, 9.37], [0.46, 3.85, 5.5], [2.36, 0.27, 5.97], [6.21, 4.13, 9.75], [8.13, 3.84, 0.09], [3.83, 3.29, 1.1], [3.18, 8.4, 0.61], [3.21, 0.19, 1.75], [5.92, 0.12, 9.97], [7.5, 8.53, 6.04], [5.27, 10.38, 2.68], [5.5, 7.57, 10.56], [6.64, 4.62, 7.27], [4.08, 0.02, 7.77], [4.03, 4.15, 5.56], [1.56, 10.7, 8.41], [11.06, 3.86, 3.03], [9.05, 4.35, 6.44], [1.33, 3.75, 0.43], [3.58, 6.67, 4.95], [6.06, 10.55, 5.24], [5.78, 1.18, 1.33], [2.89, 1.13, 10.39], [11.2, 4.11, 7.96], [0.09, 9.93, 6.4], [2.21, 3.08, 7.38], [5.05, 2.73, 8.02], [10.04, 1.78, 4.4], [10.35, 5.31, 11.05], [2.85, 5.86, 0.65], [10.36, 7.93, 4.63], [5.04, 7.13, 7.98], [6.36, 10.07, 7.85], [10.69, 0.78, 7.96], [6.04, 5.19, 0.92], [10.29, 2.59, 10.65], [7.29, 5.73, 4.89], [3.1, 7.07, 9.64], [9.01, 0.37, 11.24], [0.42, 0.56, 11.27], [8.98, 4.32, 9.07], [8.45, 3.27, 2.74], [2.15, 4.74, 3.71], [8.43, 10.94, 6.62], [10.08, 7.55, 2.06], [2.93, 9.07, 6.7], [7.76, 9.93, 3.2], [3.2, 4.04, 9.97]], "Si": [[1.03, 3.6, 4.02], [7.12, 10.05, 6.4], [6.56, 3.3, 8.31], [9.86, 2.66, 3.04], [7.08, 7.75, 10.98], [6.99, 4.91, 10.99], [6.28, 9.75, 3.8], [10.32, 1.22, 0.28], [3.61, 5.16, 4.37], [4.5, 7.83, 9.29], [2.7, 10.56, 7.18], [11.27, 10.58, 7.91], [7.49, 4.45, 5.82], [9.53, 4.05, 10.59], [1.13, 4.19, 6.92], [11.08, 8.21, 3.15], [2.85, 4.23, 0.22], [2.4, 7.25, 11.13], [9.77, 4.94, 7.81], [4.63, 0.56, 2.35], [5.18, 10.66, 8.8]]}}, "density": {"method": "The volume that VASP's r²SCAN+rVV10 gave after the learned potential's quench.", "known_error": "It was 4% from the measured density (root mean square) in 45 oxide glasses and dense films.", "g_per_cm3": 3.58}, "thermal_conductivity": {"method": "Calculated by the harmonic theory of Allen and Feldman, in r²SCAN+rVV10 without spin, by our plane-wave PAW DFT code. That relaxed the cell's atoms again at its volume, to 0.003 eV/Å, and found its force constants by perturbation theory, at 500 eV and Γ. They were interpolated to 4×4×4 wavevectors, with the long-ranged forces of the Born charges. A mode's diffusivity sums its couplings to the others by the heat flux, and we gave that sum's delta function a Gaussian's standard deviation of 1.2 meV, which is four spacings of the lower half of the modes. The modes have Bose–Einstein statistics, and the structure is frozen at every temperature. Anharmonicity, the long free paths of sound waves, any electrons' heat and a film's interfaces are left out.", "known_error": "It usually reads low, and it failed its check on films. For about 55 bulk oxide glasses at room temperature, it gave a median 0.8 of the measured value, and 0.65 to 1.1 for eight in ten. About a quarter of those were measured as diffusivities, which we multiplied by our own heat capacities. For 19 oxide and nitride films the median was 0.8 too, but that range was 0.5 to 1.6, and it predicted the changes between one laboratory's films no better than assuming none. In–Zn and In–Ga–Zn oxides read 0.45 to 0.75, and no oxide of Hf or Zr could be checked. Other temperatures are nearly unchecked, and the cold values can be much lower still, as Si₃N₄'s was at 100 K.", "at_300_k_w_per_m_k": 0.682, "along_x_y_and_z_at_300_k_w_per_m_k": [0.687, 0.638, 0.72], "by_temperature_w_per_m_k": {"100 K": 0.392, "150 K": 0.512, "200 K": 0.589, "250 K": 0.642, "300 K": 0.682, "400 K": 0.734, "500 K": 0.767, "600 K": 0.788}}, "dielectric_response": {"method": "Perturbation theory in r²SCAN+rVV10 by our DFT code, on a shifted 2×2×2 mesh, with the ions' part from the harmonic modes at Γ. One soft mode can dominate that part in a cell.", "known_error": "These weren't themselves checked against measurements. In 356 oxide cells both constants were a median 2% above those of a method in VASP, whose static constant erred by about 25% against measured oxides. That one was 1.6 to 1.8 times too high for five of nine films with much La or Zr, and only 0.4 to 0.6 of the four highest measured constants, those of Nb₂O₅, SrTa₂O₆, LaLuO₃ and a bismuth borate.", "electronic_dielectric_constant": 2.89, "static_dielectric_constant": 11.3, "mean_born_charges_e": {"Ca": 2.4, "La": 3.9, "O": -1.89, "Si": 3.12}}, "run_times": ["r²SCAN+rVV10 relaxation, perturbation theory with a field and Allen–Feldman sums in our DFT code (103 atoms): 532 s on 16 vCPUs (AMD EPYC)."]}